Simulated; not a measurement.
{"formula": "K3Cm(AsO4)2", "space_group": "P2_1/m", "property": "relaxed structure and formation energy", "method": {"name": "r²SCAN", "program": "dft", "known_error": "On compounds of Pa to Cm in our tests, with or without rVV10, it missed over 50 measured formation enthalpies by 0.07 to 0.08 eV per atom and 147 volumes by 2.2% on average."}, "notes": ["DFT took every step of the relaxation. No distortion of lower symmetry was looked for, except any that an order of spins or orbitals brings, so the crystal may be unstable against one.", "The values with spin–orbit coupling rest on a further run, with no atom moved and the spins started along c. All the others leave it out. With Pa to Cm we haven't tested the coupling's effect on the formation energy against measurement, and it can differ much between functionals and between programs.", "The hull is built from a list of measured and predicted phases of these elements, in the same method. Most of those were relaxed by a learned potential and then loosely by DFT, which in a few left the potential's cell as it was.", "In our tests the cohesive energies of Th to Cm missed by up to 1 eV per atom.", "The density takes Cm's mass number as 247.", "A label such as K1 counts that element's sites, in the structure's order.", "Nearly all the compounds of Cm from which the hull is built are copies of like elements' compounds, so a missing competing phase is likelier than usual.", "Curium has no stable isotope, so this crystal is radioactive.", "The gap in r²SCAN is typically 20 to 30% too narrow, by our tests.", "With spin–orbit coupling a gap in r²SCAN is usually too narrow, so it needn't be nearer the real one than the gap without.", "r²SCAN can choose the wrong magnetic order, or give one to a crystal that really has none."], "caution": "Some of these results are doubtful; see the notes after them.", "structure": {"cell": {"a": 7.557, "b": 5.883, "c": 9.827, "beta": 91.18}, "sites": [["K", "2e", 0.0069, 0.25, 0.1931], ["K", "2e", 0.3055, 0.25, 0.9166], ["K", "2e", 0.8647, 0.25, 0.5895], ["Cm", "2e", 0.5082, 0.25, 0.2882], ["As", "2e", 0.3106, 0.25, 0.5735], ["As", "2e", 0.7402, 0.25, 0.9139], ["O", "2e", 0.2085, 0.25, 0.4183], ["O", "2e", 0.5286, 0.25, 0.5395], ["O", "2e", 0.6795, 0.25, 0.0788], ["O", "2e", 0.9595, 0.25, 0.8974], ["O", "4f", 0.2537, 0.0169, 0.6639], ["O", "4f", 0.3466, 0.5157, 0.1629]], "relaxed_in": "r²SCAN", "before_relaxation": {"source": "a guess, made by putting other elements into another crystal's structure, with its cell estimated from like compounds, by learned potentials and a fit to DFT's volumes", "space_group": "P2_1/m", "cell": {"a": 7.644, "b": 5.902, "c": 9.816, "beta": 91.63}, "sites": [["K", "2e", 0.0037, 0.25, 0.195], ["K", "2e", 0.2976, 0.25, 0.9152], ["K", "2e", 0.8585, 0.25, 0.5813], ["Cm", "2e", 0.511, 0.25, 0.2806], ["As", "2e", 0.3132, 0.25, 0.5724], ["As", "2e", 0.7374, 0.25, 0.912], ["O", "2e", 0.1919, 0.25, 0.424], ["O", "2e", 0.5244, 0.25, 0.5228], ["O", "2e", 0.6747, 0.25, 0.0781], ["O", "2e", 0.9562, 0.25, 0.8988], ["O", "4f", 0.2661, 0.0185, 0.6701], ["O", "4f", 0.3485, 0.5148, 0.166]]}}, "values": {"formation_energy_eV_per_atom": -2.174, "energy_above_hull_meV_per_atom": 0, "cohesive_energy_eV_per_atom": 4.66, "band_gap_eV": 4.12, "gap_is_direct": true, "least_direct_gap_eV": 4.12, "density_g_per_cm3": 4.88, "volume_Å3_per_atom": 15.6, "magnetic_order": "antiferromagnetic", "kind_of_order_is_decided_in_this_method": false, "net_moment_μB_per_formula_unit": 0.0, "formation_energy_with_spin_orbit_eV_per_atom": -2.167, "band_gap_with_spin_orbit_eV": 3.51, "dimensions_of_bonding": 3, "is_polar": false, "nearest_neighbours_Å": {"As–O": 1.67, "Cm–O": 2.32, "K–O": 2.58}, "neighbours": {"K1": "9 O at 2.66 to 3.09 Å", "K2": "10 O at 2.62 to 3.22 Å", "K3": "11 O (1 at 2.58 and 10 at 2.99 to 3.31 Å)", "Cm": "7 O at 2.32 to 2.62 Å", "As1 and As2": "4 O at 1.67 to 1.70 Å [AsO₄ tetrahedron, angles 104 to 112°]", "O1": "1 As at 1.70 Å, 1 Cm at 2.62 Å and 4 K (1 at 2.66, 2 at 2.99 and 1 at 3.12 Å)", "O2": "1 As at 1.69 Å, 1 Cm at 2.47 Å and 1 K at 2.58 Å", "O3, O5 and O6": "1 As at 1.69 to 1.70 Å, 1 Cm at 2.32 to 2.45 Å and 4 K at 2.70 to 3.31 Å", "O4": "1 As at 1.67 Å and 5 K (1 at 2.62, 1 at 2.92 and 3 at 3.09 Å)"}, "shortest_distances_of_other_pairs_Å": {"K–As": 3.29, "K–K": 3.57, "K–Cm": 3.85}, "lowest_mixture_of_other_formulas": [{"formula": "K3AsO4", "space_group": "Pnma", "share_of_atoms": 0.571, "formation_energy_eV_per_atom": -1.88, "structure_is_by_analogy": true}, {"formula": "CmAsO4", "space_group": "I4_1/a", "share_of_atoms": 0.429, "formation_energy_eV_per_atom": -2.488, "structure_is_by_analogy": true}], "energy_above_that_mixture_meV_per_atom": -34}, "notes_on_the_results": {"notes": ["The lowest orders that were compared lie within 1 meV per magnetic atom of each other, so in this method the crystal would order only below about 10 K, if at all, unless other pairs of spins couple more strongly.", "Through its 7 O, Cm shares an edge with 1 As, and corners with 5 As. Through its 4 O, As1 shares an edge with 1 Cm, and corners with 2 Cm. Through its 4 O, As2 shares corners with 3 Cm. That count leaves out K.", "The formation energy is relative to bcc K, antiferromagnetic distorted double hcp Cm, black As (not its usual form) and O₂ molecules.", "Another structure of this formula, one built by analogy with a form of K₃LaAs₂O₈, in space group P2_1, is level with the crystal, and has nearly the same volume.", "The relaxed crystal is itself among the listed phases, one built by analogy with a form of K₃LaAs₂O₈.", "The magnetic order is undecided, since the lowest states are too close to rank with confidence.", "The gap depends on the order: in r²SCAN and on the same k-points, another state, with a net moment of 7.0 μB per formula unit, has a gap that is 0.11 eV narrower.", "The band gap is direct, at Γ."]}, "run_times": {"relaxation_and_ground_state": ["r²SCAN single point, 16 runs (spin-polarised): from 20 s (28 atoms, 24 k-points, light settings) to 2.1 min (28 atoms, 90 k-points) on 16 vCPUs, summing to 12 min.", "r²SCAN relaxation (28 atoms, 24 k-points, spin-polarised, 9 steps): 2.3 min on 16 vCPUs (Intel Xeon).", "r²SCAN single point with band energies, 3 runs (28 atoms, spin-polarised): from 64 s (18 k-points, bands at 11 k-points) to 2.9 min (90 k-points, bands at 72 k-points) on 16 vCPUs (Intel Xeon), summing to 6.7 min.", "r²SCAN+SOC single point with band energies, 2 runs (28 atoms, 18 k-points): 2.8 min (bands at 11 k-points) and 37 min (with a search for the band edges over many further k-points) on 16 vCPUs.", "Together these used 16 vCPU-hours."]}}